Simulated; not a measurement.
{"formula": "Ca2Rh3PdSn4", "space_group": "P-4m2", "property": "Mössbauer parameters", "of": {"nucleus": "119Sn"}, "method": {"name": "r²SCAN", "program": "dft", "known_error": "In our tests its isomer shifts missed 27 measured ones by 0.12 mm/s on average, and its splittings were typically a quarter off, and too large for tin(II)."}, "notes": ["The parameters are for atoms at rest. Velocities are for the γ ray of 23.87 keV. The splitting has the sign of eQVzz, for the excited level's tabulated quadrupole moment Q of −132 mb (Stone, IAEA, INDC(NDS)-0833, 2021). A site's number counts its element's sites in the structure's order.", "The isomer shift is against CaSnO₃ or SnO₂, from the density at the nucleus by a straight line that is fitted to the measured shifts of 27 sites. How well it ranks similar crystals hasn't been tested.", "Spin–orbit coupling is left out, which can move the gradients at and beside Sn. In our tests it moved some heavy elements' by next to nothing, and Bi's in Bi₂Se₃ by over half.", "Where the asymmetry is near 1, the signs and Vzz's axis say little."], "values": {"sites": {"Sn1": {"isomer_shift_mm_per_s": 1.67, "quadrupole_splitting_mm_per_s": 0.56, "Vzz_1e21_V_per_m2": -6.77, "asymmetry": 0, "Vzz_axis": "along c"}, "Sn2": {"isomer_shift_mm_per_s": 1.68, "quadrupole_splitting_mm_per_s": 0.66, "Vzz_1e21_V_per_m2": -7.98, "asymmetry": 0, "Vzz_axis": "along c"}, "Sn3": {"isomer_shift_mm_per_s": 1.72, "quadrupole_splitting_mm_per_s": -0.66, "Vzz_1e21_V_per_m2": 6.9, "asymmetry": 0.97, "Vzz_axis": "at right angles to c"}}, "mean_isomer_shift_mm_per_s": 1.7}, "structure": {"cell": {"a": 4.509, "c": 10.624}, "sites": [["Ca", "2g", 0, 0.5, 0.2461], ["Rh", "1a", 0, 0, 0], ["Rh", "2g", 0, 0.5, 0.6301], ["Pd", "1b", 0.5, 0.5, 0], ["Sn", "1c", 0.5, 0.5, 0.5], ["Sn", "1d", 0, 0, 0.5], ["Sn", "2g", 0, 0.5, 0.8719]], "relaxed_in": "r²SCAN", "starting_structure": "a calculated one from the Alexandria database"}, "ground_state": {"method": "r²SCAN", "program": "dft", "energy_above_hull_meV_per_atom": 29, "magnetic_order": "none"}, "notes_on_the_results": {"notes": ["By Löwdin's projections, Sn1's valence shell holds 1.35 s and 2.74 p electrons, of which the p orbital along the axis of Vzz holds 1.02 electrons, and the two across it 0.86 each on average; Sn2's valence shell holds 1.36 s and 2.73 p electrons, of which the p orbital along the axis of Vzz holds 1.03 electrons, and the two across it 0.85 each on average; Sn3's valence shell holds 1.39 s and 2.86 p electrons, of which the p orbital along the axis of Vzz holds 0.95 electrons, and the two across it 0.95 each on average. These counts move charge from anions to cations, so they compare only between sites with like neighbours, and to about 0.03 electron. In our tests an imbalance of under 0.2 electron followed the gradient poorly. In a few test crystals an s electron was worth about +3.6 mm/s of shift, and a p electron −0.4."]}, "run_times": {"this_property": ["r²SCAN single point with electric field gradients (10 atoms, 1,960 k-points): 35 s on 16 vCPUs (AMD EPYC).", "r²SCAN single point with electric field gradients (10 atoms, 864 k-points): 49 s on 4 vCPUs (AMD EPYC).", "r²SCAN single point (10 atoms, 384 k-points): 35 s on 4 vCPUs (AMD EPYC).", "Together these used 15 vCPU-minutes."]}}